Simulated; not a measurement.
{"formula": "Ge3AsTe4", "space_group": "Imm2", "property": "orbital make-up of the electronic states", "method": {"name": "r²SCAN+rVV10, with Löwdin's projections of the states", "program": "our DFT code", "known_error": "In our tests on 61 crystals, our DFT code and VASP agreed within 0.05 eV on a centre and 1 point on a share nine times in ten, but another choice of orbitals often changes a share by 10 to 60% of itself, and typically moves a centre by 0.1 eV, or by 0.3 for an early metal's d and 0.7 for a metal's p."}, "notes": ["Our DFT code projects the states on free atoms' orbitals, made orthogonal by Löwdin's method, and our own script averages over energy, so counts and shares are approximate.", "A shell's centre is the mean energy of the middle 80% of its filled states, over all its element's atoms, and its marks are the means around their 10% and 90% points. Its count includes its share of the bonds, so a formally empty shell has one too.", "Energies are from the Fermi level, and states are counted down to −17 eV. A shell may have gaps between its marks, so its centre is a mean and needn't be a level. Weight in a distant band can pull a mark far out, and the centre too.", "Densities of states are of both spins, and are converged to about 5%, except beside narrow peaks and in dips. Those at the Fermi level are averaged over about 0.1 eV, so beside a steep edge they take in its tail.", "The rest of the states lies in shells that aren't named, such as most elements' outer s, or in no orbital, as between the atoms.", "These states are calculated without spin–orbit coupling, which would split Te 5p."], "structure": {"cell": {"a": 5.93, "b": 11.799, "c": 5.961}, "sites": [["Ge", "2a", 0, 0, 0], ["Ge", "4d", 0, 0.2502, 0.499], ["As", "2b", 0, 0.5, 0.0174], ["Te", "2a", 0, 0, 0.5313], ["Te", "2b", 0, 0.5, 0.519], ["Te", "4d", 0, 0.2504, 0.0312]], "relaxed_in": "r²SCAN+rVV10", "starting_structure": "a calculated one from the Alexandria database"}, "values": {"filled_shells": {"Ge 4s": {"electrons_per_atom": 1.8, "centre_eV": -7.92, "lower_mark_eV": -11.8, "upper_mark_eV": -1.8}, "Ge 4p": {"electrons_per_atom": 2.3, "centre_eV": -4.28, "lower_mark_eV": null, "upper_mark_eV": -1.4}, "As 4s": {"electrons_per_atom": 1.9, "centre_eV": -10.85, "lower_mark_eV": -13.7, "upper_mark_eV": -4.5}, "As 4p": {"electrons_per_atom": 3.2, "centre_eV": -3.65, "lower_mark_eV": -8.3, "upper_mark_eV": -0.6}, "Te 5s": {"electrons_per_atom": 1.8, "centre_eV": -11.84, "lower_mark_eV": -13.5, "upper_mark_eV": -6.8}, "Te 5p": {"electrons_per_atom": 4.0, "centre_eV": -3.6, "lower_mark_eV": -7.8, "upper_mark_eV": -1.3}}, "states_at_the_fermi_level_per_eV_per_atom": 0.32, "mean_states_per_eV_per_atom_in_ranges_from_the_fermi_level": {"−1.5 to 0 eV": 0.34, "−0.3 to 0 eV": 0.29, "0 to 0.3 eV": 0.33, "0 to 1.5 eV": 0.48}, "shares_at_the_fermi_level_percent": {"As 4p": 36, "Ge 4p": 31, "Te 5p": 21, "Te 5s": 5, "Ge 4s": 3, "As 4s": 1, "the rest": 3}, "states_at_the_fermi_level_per_eV_per_atom_of_its_element": {"Ge 4s": 0.028, "Ge 4p": 0.27, "As 4s": 0.015, "As 4p": 0.92, "Te 5s": 0.034, "Te 5p": 0.13}}, "ground_state": {"method": "r²SCAN+rVV10", "program": "our DFT code", "energy_above_hull_meV_per_atom": 84, "magnetic_order": "none"}, "notes_on_the_results": {"notes": ["Part of Ge 4p lies far down, among the s bands, which pull its lower mark down to −11.1 eV, so that isn't given as a value.", "Within 1.5 eV of the Fermi level the density of states, per eV and atom and averaged over about 0.1 eV, is highest (0.58) at −1.05 eV. Within 1.5 eV of the Fermi level it is lowest (0.065) at −0.60 eV."]}, "run_times": {"this_property": ["Our DFT code, r²SCAN+rVV10 single point with density of states (8 atoms, 7×7×7 k-mesh, 13×13×13 k-mesh for the density of states): 57 s on 16 vCPUs (AMD EPYC)."]}}